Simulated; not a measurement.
{"formula": "Sr4Se3S", "space_group": "R-3m", "property": "point defect", "of": {"defect": "Se on S's site"}, "method": {"name": "DD-RSH-CAM supercell at one k-point, with the atoms held where r²SCAN+rVV10 left them after a search in PBEsol, and corrected for its size", "program": "VASP 6.6.1, with our DFT code for the band gap and the permittivities, and pydefect 0.10.1 for the correction"}, "notes": ["Charges from +2 to −2 were calculated, in a supercell of 56 atoms whose images lie 11.6 Å apart. There, at one mean-value k-point, away from Γ, VASP relaxed 16 defect structures with PBEsol, and then, with r²SCAN+rVV10, the best at each charge that the defect held. A relaxation stops, often at its first step in the second functional, once it is predicted to gain under 4 meV more in the first or 8 meV in the second, and that gain is counted. One that runs out of steps may have up to 50 meV left. The size correction (after Kumagai and Oba) uses a static permittivity of 10.2.", "An electron that might trap itself beside it wasn't sought. Only the nearest neighbours are listed, so longer bonds may be left out.", "The remaining notes are on the crystal's structure and ground state.", "The gap in r²SCAN+rVV10 is typically 20 to 30% too narrow, by our tests."], "structure": {"cell": {"a": 4.373, "c": 42.869}, "sites": [["Sr", "6c", 0, 0, 0.127], ["Sr", "6c", 0, 0, 0.3757], ["Se", "3a", 0, 0, 0], ["Se", "6c", 0, 0, 0.2486], ["S", "3b", 0, 0, 0.5]], "relaxed_in": "r²SCAN+rVV10", "starting_structure": "a calculated one from the Materials Project"}, "values": {"host_band_gap_eV": 3.78, "stable_charges": [0], "transition_levels": []}, "ground_state": {"method": "r²SCAN+rVV10", "program": "our DFT code", "energy_above_hull_meV_per_atom": 4, "magnetic_order": "none"}, "notes_on_the_results": {"notes": ["VASP then ran DD-RSH-CAM on one of the defect's structures and on the perfect cell, with the atoms held. Those are the states that were stable in r²SCAN or might become so, and the hybrid hasn't tested any other charge. The valence-band top is the perfect cell's highest level, moved by r²SCAN's step from its k-point to the true top, and the gap of 3.8 eV is DD-RSH-CAM's by our DFT code. DD-RSH-CAM's share of exact exchange falls from 100% at short range to 22% at long range, which is the inverse of the crystal's electronic permittivity, and is half way between at 0.4 Å.", "The defect is neutral at every Fermi level, with no level found in the gap. No positive state was found to be stable in the gap. No negative state was found to be stable in the gap.", "Counting from the valence-band top, the study from r²SCAN+rVV10's energies, in HSE06's gap of 3.1 eV, has no level in the gap.", "At a charge of 0, it has 6 Sr at 3.09 Å, where S had 6 Sr at 3.04 Å."], "on_the_method": {"known_error": "This sort of defect wasn't checked systematically, but donors' levels deeper than 0.1 eV were 0.4 eV from measured ones on average, and anion vacancies' 0.2 eV."}}, "run_times": {"this_property": ["Our DFT code, r²SCAN DFPT permittivity and Born charges with their ground state (8 atoms, 49 k-points, further k-points of its own for the field's response): 29 s on 4 vCPUs (Intel Xeon 6975P-C).", "Our DFT code, RPA@r²SCAN dielectric matrix at one q-point with its ground state (8 atoms, 4 k-points, 987 empty bands, 150 eV screening cutoff): 20 s on 16 vCPUs (Intel Xeon).", "Our DFT code, DD-RSH-CAM single point (8 atoms, 49 k-points): 60 s on 16 vCPUs (Intel Xeon).", "Our DFT code, DD-RSH-CAM's screened stand-in single point with band energies (8 atoms, 49 k-points, bands at 1 k-point): 51 s on 16 vCPUs (Intel Xeon).", "Our DFT code, r²SCAN single point, 2 runs (8 atoms): 5 s (49 k-points) and 12 s (196 k-points) on 4 vCPUs (AMD EPYC).", "Our DFT code, r²SCAN single point with band energies, 2 runs (8 atoms, 49 k-points): 9 s (bands at 9 k-points) and 11 s (bands at 41 k-points) on 4 vCPUs (AMD EPYC).", "Our DFT code, HSE06 single point with band energies (8 atoms, 49 k-points, bands at 1 k-point): 26 s on 16 vCPUs (AMD EPYC).", "Our DFT code, r²SCAN single point with band energies (8 atoms, 100 k-points, bands at 4 k-points): 16 s on 4 vCPUs (Intel Xeon).", "Our DFT code, r²SCAN DFPT Γ-point phonons, permittivity and Born charges with their ground state (8 atoms, 49 k-points, further k-points of its own for the field's response): 14 s on 16 vCPUs (AMD EPYC).", "pydefect, finite-size charge corrections, 16 runs: 2 to 4 s each on 4 vCPUs, summing to 42 s.", "Its runs, timed or not, include those on the perfect crystal, and the semilocal search for the defect's structures."]}}